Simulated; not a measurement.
{"formula": "KBi2", "space_group": "Fd-3m", "property": "Bader charges", "method": {"name": "r²SCAN+rVV10, with Bader's analysis of the density", "program": "our DFT code", "known_error": "In our tests on over 100 crystals, our DFT code's and VASP's mean charges of an element differed by 0.01 e in the median, and by about 0.3 e at most, in perchlorates, where our DFT code's match a calculation with all the electrons."}, "notes": ["A Bader charge is not an oxidation state: in a salt it's usually smaller, and in an alloy it also counts how the atoms share the space.", "Our own script averages the atoms' charges, and gives any maximum of the density on a bond between two like atoms of a non-metal or metalloid to those atoms.", "Electrons between the atoms, as in an electride, count as an atom's unless the density has a maximum there.", "The values leave out spin–orbit coupling."], "caution": "The crystal's structure or ground state is in some doubt; see the notes after the results.", "values": {"mean_charges_e": {"K": 0.76, "Bi": -0.38}, "mean_basin_volumes_Å3": {"K": 23.4, "Bi": 41.2}}, "structure": {"origin_choice": 2, "cell": {"a": 9.459}, "sites": [["K", "8a", 0.125, 0.125, 0.125], ["Bi", "16d", 0.5, 0.5, 0.5]], "relaxed_in": "r²SCAN+rVV10", "starting_structure": "a calculated one from the Materials Project"}, "ground_state": {"method": "r²SCAN+rVV10", "program": "our DFT code", "energy_above_hull_meV_per_atom": 0, "magnetic_order": "none"}, "notes_on_the_results": {"notes": ["The remaining notes are on the crystal's structure and ground state.", "Learned potentials relaxed some other structures of this formula and put them higher, and DFT didn't calculate them, so one may still be lower."]}, "run_times": {"this_property": ["Our DFT code, r²SCAN+rVV10 single point with Bader charges (6 atoms, 432 k-points): 10 s on 4 vCPUs (AMD EPYC)."]}}